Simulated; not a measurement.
{"formula": "C8H14CaCl2N6O4", "space_group": "P-1", "property": "relaxed structure and formation energy", "method": {"name": "r²SCAN+rVV10", "program": "dft", "known_error": "On molecular and organic crystals with hydrogen in our tests, none with a Hubbard U, it put 14 formation energies 0.1 eV per atom below their measured enthalpies, and made volumes 5% too small, on average. Its competing phases and elements may have used any of our builds. Put on one zero, their energies agreed within 0.13 meV per atom in nine of ten, but about one magnetic run in fifty ended in another state."}, "notes": ["The hull is built from a list of measured and predicted phases of these elements, in the same method. Most of those were relaxed by a learned potential and then loosely by DFT, which in a few left the potential's cell as it was.", "The formation energy leaves out zero-point energy, which matters with so much hydrogen, and in our tests those of compounds rich in N–H bonds lay 0.06 to 0.19 eV per atom below their measured enthalpies.", "The cohesive energy is relative to free atoms, and not to free molecules.", "An organic compound can lie far above the hull and still keep, since its bonds change only over high barriers.", "The groups are judged by their atoms' distances, and leave out bonds to metals.", "A label such as C1 counts that element's sites, in the structure's order.", "The formation energy is relative to fcc Ca, graphite, O₂ molecules, N₂ molecules, H₂ molecules and Cl₂ molecules.", "Our list of phases has no other structure of this formula, so none was compared.", "In a crystal of molecules, the gap in r²SCAN+rVV10 was typically 35 to 45% narrower than by G₀W₀ in our tests."], "structure": {"cell": {"a": 9.283, "b": 9.521, "c": 9.548, "alpha": 85.53, "beta": 90.58, "gamma": 62.7}, "sites": [["Ca", "2i", 0.0144, 0.1867, 0.3856], ["C", "2i", 0.2918, 0.8886, 0.4958], ["C", "2i", 0.3317, 0.5048, 0.7703], ["C", "2i", 0.3735, 0.3061, 0.9556], ["C", "2i", 0.4031, 0.2072, 0.6003], ["C", "2i", 0.4151, 0.6342, 0.1158], ["C", "2i", 0.4338, 0.3049, 0.5083], ["C", "2i", 0.4646, 0.9431, 0.3545], ["C", "2i", 0.4684, 0.7279, 0.0286], ["O", "2i", 0.0119, 0.7019, 0.4003], ["O", "2i", -0.0113, 0.1135, 0.1595], ["O", "2i", 0.1534, 0.9329, 0.5444], ["O", "2i", 0.2374, 0.6039, 0.6749], ["N", "2i", 0.2737, 0.4237, 0.8589], ["N", "2i", 0.263, 0.6556, 0.1007], ["N", "2i", 0.3159, 0.9875, 0.4026], ["N", "2i", 0.4152, 0.7415, 0.5374], ["N", "2i", 0.4865, 0.4766, 0.7846], ["N", "2i", 0.4844, 0.0469, 0.2653], ["H", "2i", 0.0349, 0.2307, 0.6879], ["H", "2i", 0.0501, 0.9656, 0.8501], ["H", "2i", 0.0506, 0.5943, 0.3727], ["H", "2i", 0.0619, 0.1024, 0.0834], ["H", "2i", 0.1541, 0.4518, 0.8453], ["H", "2i", 0.1864, 0.731, 0.0221], ["H", "2i", 0.229, 0.5823, 0.1573], ["H", "2i", 0.2825, 0.2406, 0.6355], ["H", "2i", 0.318, 0.2443, 1.0151], ["H", "2i", 0.3427, 0.4216, 0.4669], ["H", "2i", 0.3879, 0.6693, 0.6054], ["H", "2i", 0.3891, 0.1564, 0.2434], ["H", "2i", 0.3847, 0.8225, 0.9541], ["H", "2i", 0.4072, 0.9846, 0.7787], ["Cl", "2i", 0.1234, 0.3911, 0.2471], ["Cl", "2i", 0.16, 0.1107, 0.881]], "relaxed_in": "r²SCAN+rVV10", "before_relaxation": {"source": "a measured one from the Crystallography Open Database", "space_group": "P-1", "cell": {"a": 9.487, "b": 9.65, "c": 9.796, "alpha": 84.51, "beta": 88.01, "gamma": 62.17}, "sites": [["Ca", "2i", 0.0155, 0.1854, 0.3861], ["C", "2i", 0.2914, 0.8889, 0.4902], ["C", "2i", 0.3242, 0.5126, 0.7689], ["C", "2i", 0.365, 0.3103, 0.944], ["C", "2i", 0.4056, 0.1992, 0.6032], ["C", "2i", 0.4263, 0.6303, 0.1299], ["C", "2i", 0.4353, 0.2958, 0.5125], ["C", "2i", 0.4631, 0.9473, 0.3526], ["C", "2i", 0.4807, 0.7251, 0.0458], ["O", "2i", 0.0068, 0.7094, 0.4022], ["O", "2i", 0.0181, 0.0916, 0.1753], ["O", "2i", 0.1532, 0.9287, 0.5341], ["O", "2i", 0.2338, 0.6127, 0.6778], ["N", "2i", 0.2674, 0.4313, 0.8544], ["N", "2i", 0.2789, 0.6516, 0.1193], ["N", "2i", 0.3148, 0.9896, 0.3995], ["N", "2i", 0.4142, 0.7468, 0.5335], ["N", "2i", 0.477, 0.4836, 0.779], ["N", "2i", 0.483, 0.0508, 0.2642], ["H", "2i", 0.032, 0.223, 0.68], ["H", "2i", 0.034, 0.969, 0.84], ["H", "2i", 0.04, 0.608, 0.372], ["H", "2i", 0.071, 0.094, 0.091], ["H", "2i", 0.1677, 0.4569, 0.8516], ["H", "2i", 0.2132, 0.7241, 0.0615], ["H", "2i", 0.2486, 0.5929, 0.1702], ["H", "2i", 0.3034, 0.2271, 0.6356], ["H", "2i", 0.3253, 0.2522, 0.9982], ["H", "2i", 0.3522, 0.3927, 0.4809], ["H", "2i", 0.3966, 0.6832, 0.5904], ["H", "2i", 0.4029, 0.1401, 0.2395], ["H", "2i", 0.4114, 0.8086, 0.9861], ["H", "2i", 0.424, 0.9718, 0.7681], ["Cl", "2i", 0.1215, 0.3927, 0.2561], ["Cl", "2i", 0.1564, 0.1009, 0.8789]]}}, "values": {"formation_energy_eV_per_atom": -0.655, "energy_above_hull_meV_per_atom": 106, "cohesive_energy_eV_per_atom": 4.64, "band_gap_eV": 3.99, "gap_is_direct": false, "least_direct_gap_eV": 4.02, "density_g_per_cm3": 1.64, "volume_Å3_per_atom": 10.67, "magnetic_order": "none", "covalent_groups_of_non_metals_per_formula_unit": {"C4H5N3O": 2, "H2O": 2}, "dimensions_of_bonding": 0, "is_polar": false, "nearest_neighbours_Å": {"O–H": 0.98, "N–H": 1.01, "C–H": 1.08, "C–O": 1.26, "C–N": 1.33, "H–Cl": 2.09, "Ca–O": 2.3}, "neighbours": {"Ca": "5 O at 2.30 to 2.52 Å, 1 N at 2.56 Å and 1 Cl at 2.83 Å", "C1 and C2": "1 O at 1.26 Å and 2 N at 1.34 to 1.38 Å", "C3 and C6": "1 H at 1.08 Å, 1 N at 1.35 Å and 1 C at 1.35 to 1.36 Å (N–C–C 120°)", "C4 and C8": "1 H at 1.08 Å and 2 C at 1.35 to 1.42 Å (C–C–C 117°)", "C5 and C7": "2 N at 1.33 to 1.34 Å and 1 C at 1.42 Å", "O1 and O2": "2 H at 0.98 Å (104 to 107° apart) and 1 Ca at 2.34 to 2.36 Å", "O3": "1 C at 1.26 Å and 2 Ca at 2.39 and 2.52 Å", "O4": "1 C at 1.26 Å and 1 Ca at 2.30 Å", "N1 and N4": "1 H at 1.02 to 1.03 Å and 2 C at 1.35 to 1.38 Å (C–N–C 121°)", "N2 and N6": "2 H at 1.01 to 1.02 Å (118 to 122° apart) and 1 C at 1.33 Å", "N3": "2 C at 1.34 Å (119° apart) and 1 Ca at 2.56 Å", "N5": "2 C at 1.34 Å (119° apart)", "H1, H2, H3 and H4": "1 O at 0.98 Å, facing 1 Cl at 2.09 to 2.19 Å (O–H···Cl 163 to 173°)", "H5, H12 and H14": "1 N at 1.01 to 1.02 Å, facing 1 Cl at 2.32 to 2.46 Å (N–H···Cl 156 to 167°)", "H6": "1 N at 1.01 Å, facing 1 O at 2.28 Å (N–H···O 176°)", "H7": "1 N at 1.01 Å, facing 1 Cl at 2.53 Å (N–H···Cl 168°)", "H8, H9, H10 and H13": "1 C at 1.08 Å", "H11": "1 N at 1.03 Å, facing 1 O at 1.88 Å (N–H···O 150°)", "Cl1": "1 H at 2.19 Å (bonded to another atom) and 1 Ca at 2.83 Å", "Cl2": "3 H (1 at 2.09, 1 at 2.11 and 1 at 2.16 Å)"}, "shortest_distances_of_other_pairs_Å": {"Ca–C": 2.93}, "lowest_mixture_of_other_formulas": [{"formula": "NH4Cl", "space_group": "P-43m", "share_of_atoms": 0.343, "formation_energy_eV_per_atom": -0.706, "structure_is_from": "the Materials Project"}, {"formula": "C3H6N6", "space_group": "P2_1/c", "share_of_atoms": 0.214, "formation_energy_eV_per_atom": -0.23}, {"formula": "NH4CH2O2N", "space_group": "Ibam", "share_of_atoms": 0.157, "formation_energy_eV_per_atom": -0.731, "structure_is_from": "the Materials Project"}, {"formula": "CaCO3", "space_group": "Pnma", "share_of_atoms": 0.143, "formation_energy_eV_per_atom": -2.484, "structure_is_from": "the Materials Project"}, {"formula": "C", "share_of_atoms": 0.143}], "energy_above_that_mixture_meV_per_atom": 106}, "measured": ["Measured at an unlisted temperature: a = 9.487 Å, b = 9.650 Å, c = 9.796 Å, α = 84.51°, β = 88.01° and γ = 62.17° (Marino et al., CrystEngComm, 2014; COD 7216237). The relaxed volume is 5.4% smaller. In the measured cell, the relaxed fractional coordinates put every atom but H within 0.30 Å of its measured place, and every H within 0.46 Å. A measured place of H is often rough, above all where it was found with X-rays, which hardly see H and put it too near the atom that it is bonded to."], "notes_on_the_results": {"notes": ["DFT reaches this structure both by itself and after a learned potential has taken the relaxation's first steps. No distortion of lower symmetry was looked for, except any that an order of spins or orbitals brings, so the crystal may be unstable against one.", "Its volume ends 5% smaller than in the measured structure from which it began. The calculation leaves out thermal and zero-point expansion.", "Through its 5 O, 1 N and 1 Cl, Ca shares an edge with 1 Ca. That count leaves out C.", "The strongest bonds, judged by their lengths, form separate Ca₂C₁₆O₈N₁₂H₂₈Cl₂ groups and single Cl atoms, and the shortest contact between those is H–Cl at 2.09 Å. Between atoms other than H it is O–Cl at 3.07 Å.", "No moments survive from a start with parallel spins.", "The band gap is indirect, from the zone-boundary point k = (0, 0.5, 0.5) to the zone-boundary point k = (0, 0, 0.5). The least direct gap lies at a point near k = (−0.08, 0.18, 0.44). Here k is in the reciprocal axes of the conventional cell."]}, "run_times": {"relaxation_and_ground_state": ["The learned potential PET-MAD, first guess at the structure, which DFT may not use (70 atoms): 50 s on 4 vCPUs (AMD EPYC).", "r²SCAN+rVV10 single point, 2 runs (70 atoms, 18 k-points, spin-polarised): 13 to 31 s each on 16 vCPUs.", "r²SCAN+rVV10 relaxation, 4 runs (70 atoms): from 26 s (60 k-points, 2 steps) to 36 s (18 k-points, 14 steps) on 16 vCPUs (AMD EPYC), summing to 2.0 min.", "r²SCAN+rVV10 single point with band energies, 3 runs (70 atoms, 18 k-points): from 14 s (bands at 15 k-points) to 74 s (bands at 77 k-points) on 16 vCPUs, summing to 1.8 min.", "Together these used 76 vCPU-minutes."]}}